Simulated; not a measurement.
{"formula": "Sr3LaCu2O8", "space_group": "Amm2", "property": "vacancy", "of": {"defect": "Sr vacancy", "site": ["Sr", "2b", 0.5, 0, 0.4963], "charge": 0}, "method": {"name": "r²SCAN supercell, relaxed in a fixed cell", "program": "dft", "known_error": "In 25 pure metals the vacancy's energy was 0.3 eV from the measured one on average and up to 1.1 eV off; no alloy or metallic compound was checked, and of magnetic compounds only two oxides, whose O vacancies were 0.3 and 0.9 eV too high."}, "notes": ["It is in a supercell of 84 atoms that repeats every 10.9 Å.", "In the compound the chemical potential of Sr is at most its element's, and wherever it is lower, the vacancy costs less by as much.", "An element's sites are numbered in the order in which the structure lists them."], "caution": "Some of these results are doubtful; see the notes after them.", "structure": {"cell": {"a": 5.446, "b": 5.45, "c": 12.276}, "sites": [["Sr", "2a", 0, 0, 0], ["Sr", "2a", 0, 0, 0.2795], ["Sr", "2b", 0.5, 0, 0.4963], ["La", "2b", 0.5, 0, 0.7763], ["Cu", "2a", 0, 0, 0.637], ["Cu", "2b", 0.5, 0, 0.1363], ["O", "2a", 0, 0, 0.4804], ["O", "2a", 0, 0, 0.7971], ["O", "2b", 0.5, 0, 0.296], ["O", "2b", 0.5, 0, 0.9719], ["O", "8f", 0.2543, 0.2465, 0.6405]], "relaxed_in": "r²SCAN", "starting_structure": "a guess, made by putting other elements into another crystal's structure, and relaxing or resizing it with learned potentials"}, "values": {"formation_energy_with_its_atom_put_in_its_element_eV": 8.56, "the_same_with_no_atom_moved_eV": 9.55, "element_as": "fcc Sr (space group Fm-3m, ferromagnetic in r²SCAN, unlike the real metal; the moments lower that metal by about 8 meV per Sr atom)", "change_of_net_moment_muB": 0.0}, "ground_state": {"method": "r²SCAN", "program": "dft", "energy_above_hull_meV_per_atom": 11, "magnetic_order": "none"}, "notes_on_the_results": {"notes": ["Those differ slightly, which adds to the error of any difference between the runs, and can by itself fail a check.", "Of the sites that DFT relaxed, the cheapest is Sr3. The energy with no atom moved is rough, since it adds the gain by relaxing as found on the relaxation's coarser k-points.", "Relaxing moves the nearest atoms: 9 O by 0.12 Å outwards on average.", "The final run's finer k-points raised the vacancy's energy by 0.08 eV, which is included. A learned potential (PET-OMat) gave DFT its first guesses. It also pushed the atoms around this vacancy to look for other minima, and the lowest that it reached in that way led DFT to a higher form. Also relaxed: Sr1 from its first guess, 0.04 eV higher (its largest move is O's 0.19 Å); Sr2 from its first guess, 0.04 eV higher (its largest move is Sr's 0.16 Å); Sr3 from a pushed guess, 0.46 eV higher (its largest move is O's 2.38 Å and its shortest new contact is O–O at 1.35 Å); Sr1 from a pushed guess, 0.51 eV higher; Sr2 from a pushed guess, 0.60 eV higher. Part of that comparison is only on the relaxation's coarser k-points.", "The remaining notes are on the crystal's structure and ground state.", "By the formula's charges, there are holes on its Cu or its anions, which r²SCAN may spread too far. So the real crystal may have moments or a gap, as most other salts with such holes do in our calculations."]}, "run_times": {"this_property": ["The learned potential PET-OMat, relaxations of a supercell with a vacancy (83 atoms, 3 defect positions): 83 s on 16 vCPUs (Intel Xeon).", "r²SCAN relaxation in a fixed cell, 10 runs (16 k-points): from 35 s (83 atoms, 4 steps) to 6.3 min (83 atoms, spin-polarised, 8 steps) on 16 vCPUs, summing to 19 min.", "r²SCAN single point, 20 runs: from 19 s (83 atoms, 16 k-points) to 8.5 min (83 atoms, 144 k-points, spin-polarised) on 16 vCPUs, summing to 49 min.", "r²SCAN single point (14 atoms, 96 k-points): 19 s on 4 vCPUs (Intel Xeon).", "r²SCAN single point, with its SCF unconverged, 2 runs (83 atoms, 16 k-points, spin-polarised): 21 to 23 min each on 16 vCPUs.", "r²SCAN single point, 2 runs (83 atoms, 16 k-points, spin-polarised): 22 min each on 32 vCPUs (AMD EPYC).", "Together these used 54 vCPU-hours.", "Its runs, timed or not, include those on the perfect crystal, but not any shared ones behind its element's energy."]}}